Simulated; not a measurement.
{"formula": "Sr3Ga2As4", "space_group": "C2/c", "property": "Seebeck coefficient against doping and temperature", "of": {"carriers": "electrons"}, "method": {"name": "Boltzmann equation at a constant relaxation time, on HSE06's bands with spin–orbit coupling, as our own script fitted them to its levels and r²SCAN's", "program": "The DFT code and BoltzTraP2 26.3.1", "known_error": "In our only tests with gaps over 1 eV in r²SCAN, on three oxides and TiCoSb, whose gaps reach 2.2 eV, it fell short of all 14 measured coefficients, typically by a third."}, "notes": ["BoltzTraP2 interpolated the bands from 302 k-points that symmetry leaves distinct, and misses further points near the edges by about 1 meV.", "Each mass is that of one parabolic band with as many electrons and the same conductivity or Seebeck coefficient.", "The values without an axis are for grains of all orientations side by side. In so low a symmetry the axes are the conductivity's principal ones, which are found anew at each doping and temperature.", "While one sign of carrier conducts, the coefficient depends on how the relaxation time changes with energy, and not on its length. The second set of values has scattering in proportion to the density of states, which in doped crystals missed measurements by more, nearly always falling short, and sometimes had the wrong sign.", "Doping only moves the Fermi level in the static crystal's bands, which is crude at 10²¹ per cm³. Phonon drag and polarons are left out, and whether the crystal can be so doped or so heated isn't calculated."], "caution": "The crystal's structure or ground state is in some doubt; see the notes after the results.", "structure": {"cell": {"a": 13.494, "b": 10.486, "c": 6.786, "beta": 90.34}, "sites": [["Sr", "4e", 0, 0.1003, 0.25], ["Sr", "8f", 0.1231, 0.3727, 0.9656], ["Ga", "8f", 0.2037, 0.1206, 0.583], ["As", "8f", 0.1169, 0.3249, 0.477], ["As", "8f", 0.1563, 0.0848, 0.9282]], "relaxed_in": "r²SCAN+rVV10", "starting_structure": "a calculated one from the Materials Project"}, "values": {"net_doping_per_cm3": [1e+18, 1e+19, 1e+20, 1e+21], "seebeck_coefficient_microvolt_per_K": {"300 K": [-423, -232, -94, -57], "600 K": [-556, -362, -195, -92], "900 K": [-651, -455, -269, -125]}, "seebeck_coefficient_with_scattering_by_density_of_states_microvolt_per_K": {"300 K": [-359, -171, -30, 33], "600 K": [-461, -265, -88, 24], "900 K": [-536, -340, -151, -11]}, "seebeck_coefficient_by_axis_microvolt_per_K": {"best conducting": {"300 K": [-424, -233, -94, -42], "600 K": [-550, -355, -185, -80], "900 K": [-639, -442, -256, -112]}, "second": {"300 K": [-415, -224, -94, -58], "600 K": [-554, -362, -213, -93], "900 K": [-667, -471, -285, -131]}, "third": {"300 K": [-431, -241, -97, -84], "600 K": [-573, -377, -197, -114], "900 K": [-658, -463, -280, -139]}}, "conductivity_over_relaxation_time_1e18_per_ohm_m_s": {"300 K": [0.075, 0.73, 6.0, 30], "600 K": [0.054, 0.53, 4.5, 25], "900 K": [0.036, 0.36, 3.3, 22]}, "conductivity_over_relaxation_time_by_axis_1e18_per_ohm_m_s": {"best conducting": {"300 K": [0.12, 1.2, 9.6, 39], "600 K": [0.084, 0.82, 7.0, 34], "900 K": [0.053, 0.53, 4.8, 29]}, "second": {"300 K": [0.06, 0.58, 4.2, 28], "600 K": [0.04, 0.39, 3.4, 22], "900 K": [0.028, 0.28, 2.6, 19]}, "third": {"300 K": [0.047, 0.47, 4.1, 21], "600 K": [0.038, 0.37, 3.2, 19], "900 K": [0.026, 0.26, 2.4, 17]}}, "undoped_seebeck_coefficient_microvolt_per_K": {"900 K": 183}, "undoped_seebeck_coefficient_with_scattering_by_density_of_states_microvolt_per_K": {"900 K": 509}, "undoped_seebeck_coefficient_by_axis_microvolt_per_K": {"best conducting": {"900 K": 502}, "second": {"900 K": -207}, "third": {"900 K": 68}}, "undoped_conductivity_over_relaxation_time_1e18_per_ohm_m_s": {"900 K": 0.0015}, "undoped_conductivity_over_relaxation_time_by_axis_1e18_per_ohm_m_s": {"best conducting": {"900 K": 0.002}, "second": {"900 K": 0.0014}, "third": {"900 K": 0.00097}}, "undoped_carriers_of_each_sign_per_cm3": {"900 K": 1.5e+16}, "fermi_level_above_the_conduction_band_bottom_eV": {"300 K": [-0.06, 0.0, 0.11, 0.27], "600 K": [-0.2, -0.08, 0.06, 0.24], "900 K": [-0.38, -0.2, -0.01, 0.21]}, "conductivity_mass_in_electron_masses": {"300 K": [0.37, 0.38, 0.47, 0.96], "600 K": [0.52, 0.53, 0.62, 1.1], "900 K": [0.79, 0.79, 0.86, 1.3]}, "seebeck_mass_in_electron_masses": {"300 K": [0.58, 0.59, 0.72, 1.9], "600 K": [0.81, 0.83, 0.99, 1.6], "900 K": [1.1, 1.1, 1.2, 1.6]}, "highest_power_factor_over_relaxation_time_1e10_W_per_m_K2_s": {"300 K": 11, "600 K": 23, "900 K": 35}, "doping_at_that_power_factor_per_cm3": {"300 K": 7e+20, "600 K": 6e+20, "900 K": 6e+20}, "seebeck_coefficient_at_that_power_factor_microvolt_per_K": {"300 K": -69, "600 K": -117, "900 K": -151}, "with_a_coefficient_of_at_least_100_microvolt_per_K": {"highest_power_factor_over_relaxation_time_1e10_W_per_m_K2_s": {"300 K": 5.2}, "doping_at_that_power_factor_per_cm3": {"300 K": 8e+19}, "seebeck_coefficient_at_that_power_factor_microvolt_per_K": {"300 K": -101}}, "gap_of_these_bands_eV": 1.31}, "ground_state": {"method": "r²SCAN+rVV10", "program": "dft", "energy_above_hull_meV_per_atom": 0, "magnetic_order": "none"}, "notes_on_the_results": {"notes": ["The bands are r²SCAN's, corrected by a fit to HSE06's own levels at 47 k-points. Near the edges the fit misses a point that is left out of it by about 9 meV, on average.", "The bands have a gap of 1.31 eV, against a gap of 1.06 eV in r²SCAN with spin–orbit coupling.", "Within 0.3 eV of their bottom, the conduction bands have minima at a point near k = (0.38, 0, −0.02) (2 valleys), at a point near k = (0.5, 0, −0.4) (2 valleys, 0.20 eV higher), at a point near k = (0.02, 0.48, 0.33) (4 valleys, 0.24 eV higher) and at Γ (one valley, 0.28 eV higher). Here k is in the reciprocal axes of the conventional cell. Near the conduction band's bottom the fit misses one of HSE06's own levels by 33 meV, so a valley there may be only the fit's, and the electrons' masses and coefficients may be well off. Valleys with a barrier of under 15 meV between them count as one.", "The undoped values hang on the gap, and the coefficient above all on the assumption that electrons and holes have the same relaxation time. At 900 K they hold only for a perfect crystal, since a real one's defects can outnumber so few carriers. At 300 and 600 K the gap is too wide for the sums to give them.", "The highest power factor is sought among the dopings of 10¹⁷ to 10²¹ per cm³ that give the coefficient the carriers' own sign, and leave the Fermi level within 0.5 eV of the gap. At 300 K its coefficient is under 100 μV/K in size, so the carriers' own conduction of heat would leave a poor thermoelectric.", "The remaining notes are on the crystal's structure and ground state.", "At its size, the gap in r²SCAN+rVV10 is typically 20 to 40% too narrow, by our tests, and can be under half the real one."]}, "run_times": {"this_property": ["r²SCAN single point (18 atoms, 24 k-points): 7 s on 4 vCPUs (AMD EPYC).", "r²SCAN single point (18 atoms, 90 k-points): 10 s on 16 vCPUs (AMD EPYC).", "r²SCAN single point with band energies (18 atoms, 24 k-points, bands at 65 k-points): 19 s on 16 vCPUs (AMD EPYC).", "r²SCAN single point with band energies, 4 runs (18 atoms, 24 k-points, bands at 15 k-points): 13 to 14 s each on 4 vCPUs (AMD EPYC), summing to 53 s.", "r²SCAN+SOC single point with band energies, 9 runs (18 atoms, 24 k-points): from 15 s (bands at 3 k-points) to 77 s (bands at 63 k-points) on 16 vCPUs (AMD EPYC), summing to 7.7 min.", "Gaussian-process model of a hybrid's correction to the bands, 4 runs: 1 to 3 s each on 4 vCPUs (AMD EPYC), summing to 8 s.", "HSE06+SOC single point with band energies, 6 runs (18 atoms, 8 k-points, light settings): from 88 s (bands at 6 k-points) to 2.1 min (bands at 9 k-points) on 32 vCPUs (AMD EPYC), summing to 10 min.", "BoltzTraP2, band interpolation and Boltzmann transport (18 atoms, 11 bands, 302 irreducible k-points): 9 s on 4 vCPUs (AMD EPYC).", "BoltzTraP2, band interpolation and search for valleys (18 atoms, 11 bands, 302 irreducible k-points): 6 s on 4 vCPUs (AMD EPYC).", "Together these used 7.8 vCPU-hours."]}}